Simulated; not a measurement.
{"formula": "K2PaMoO6", "space_group": "I4/mmm", "property": "effective masses", "method": {"name": "r²SCAN without spin–orbit coupling or phonons, as the bare bands' conductivity masses, averaged over each edge's carriers at 300 K", "program": "The DFT code and BoltzTraP2 26.3.1", "known_error": "We have no test on magnets or on bands as narrow as its holes', whose masses depend strongly on the functional, and whose real carriers often hop as small polarons."}, "notes": ["A carrier's mass is the harmonic mean over directions.", "The distance to the next band is the least at one k-point, among the states within 0.1 eV of the edge.", "The masses are averaged over magnetic domains.", "The moments are held in their order, which a real crystal may have lost at 300 K. Another order, even of nearly the same energy, can halve or double a heavy mass.", "Values are capped at 50 mₑ. A heavier mass is only rough, and the interpolation's noise can make it far too light.", "In reality an actinide's 5f bands are much changed by spin–orbit coupling and by correlation, which are left out, so the figures for any edge that is made of them are only a rough guide.", "The remaining notes are on the crystal's structure and ground state.", "Few compounds of Pa have been made, so a missing competing phase is likelier than usual.", "r²SCAN can choose the wrong magnetic order, or give one to a crystal that really has none."], "caution": "Some of these results are doubtful; see the notes after them.", "values": {"electron_mass_mₑ": 1.3, "electron_masses_by_direction_mₑ": {"in the ab plane": 1.6, "along c": 0.98}, "electron_density_of_states_mass_mₑ": 2.7, "effective_density_of_conduction_states_at_300_K_per_cm3": 1.1e+20, "distance_to_the_next_conduction_band_of_its_spin_eV": 0.07, "hole_mass_mₑ": 4.2, "hole_masses_by_direction_mₑ": {"in the ab plane": 2.8, "along c": "over 50"}, "hole_density_of_states_mass_mₑ": 12, "effective_density_of_valence_states_at_300_K_per_cm3": 1.1e+21, "distance_to_the_next_valence_band_of_its_spin_eV": 1.98}, "structure": {"cell": {"a": 5.874, "c": 8.343}, "sites": [["K", "4d", 0, 0.5, 0.25], ["Pa", "2a", 0, 0, 0], ["Mo", "2b", 0, 0, 0.5], ["O", "4e", 0, 0, 0.2746], ["O", "8h", 0.2562, 0.2562, 0]], "relaxed_in": "r²SCAN", "starting_structure": "a calculated one from the Alexandria database"}, "ground_state": {"method": "r²SCAN", "program": "dft", "energy_above_hull_meV_per_atom": 71, "magnetic_order": "antiferromagnetic"}, "notes_on_the_results": {"notes": ["Holes: 2.80 mₑ in the ab plane and 6600 along c, with a harmonic mean of 4.21. Their density-of-states mass, with all bands and valleys, is 12.2 mₑ. At the edge's own wavevector, the next band of its spin lies 2.23 eV lower. Among the states within 0.1 eV of the edge, that vertical distance falls to about 1.98 eV.", "The gap of these bands, 0.30 eV, is well under HSE06's, 1.52, but HSE06 can overstate the gaps of such compounds, so either may be the nearer.", "The real crystal may be a metal, without these band edges.", "The magnetic cell is twice as large as the crystal's primitive cell. That folds the bands, so the next band can be the same one, brought from another wavevector.", "The remaining notes are on the crystal's structure and ground state.", "Against the structure on which the magnetic orders were first compared, the lowest one's relaxation shifts atoms by up to 0.07 Å.", "Without a U, the gap in r²SCAN of a compound with moments on an open d shell can be several times too narrow."]}, "run_times": {"this_property": ["r²SCAN single point with band energies, 6 runs (20 atoms, 300 k-points, spin-polarised): from 17 s (bands at 42 k-points) to 57 s (bands at 320 k-points) on 16 vCPUs, summing to 3.6 min.", "BoltzTraP2, band interpolation and Boltzmann transport (20 atoms, 8 bands, 513 irreducible k-points): 14 s on 4 vCPUs (AMD EPYC).", "Together these used 59 vCPU-minutes."]}}